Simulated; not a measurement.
{"formula": "C4H2CdN2O2", "space_group": "C2/c", "property": "spin–orbit splittings at the band edges", "method": {"name": "r²SCAN with spin–orbit coupling", "program": "dft", "known_error": "In our tests on 11 semiconductors with no atom heavier than tellurium, r²SCAN's split-off energies were typically 5% under the measured ones (in Carrier and Wei, arXiv:cond-mat/0403409), while its gaps are usually too narrow, and its spin splittings have had only one test against measurement (Sakano et al., arXiv:1205.3005)."}, "notes": ["The bands, and so the gap, were made self-consistent with spin–orbit coupling, with no atom moved.", "The crystal has an inversion, which with time reversal keeps every level twofold, so no band's spins are split.", "Coordinates of k are in the reciprocal axes of the conventional cell.", "The remaining notes are on the crystal's structure and ground state.", "The gap in r²SCAN+rVV10 is typically 20 to 30% too narrow, by our tests."], "values": {"r²SCAN_gap_without_the_coupling_eV": 2.26, "r²SCAN_gap_with_the_coupling_eV": 2.26, "valence_top_at": "near k = (0.5, 0, −0.42)", "conduction_bottom_at": "zone-boundary point k = (1, 0, 0)", "valence_spin_splitting_meV": 0, "valence_spin_splitting_coefficient_α_eV_Å": 0, "conduction_spin_splitting_meV": 0, "conduction_spin_splitting_coefficient_α_eV_Å": 0}, "structure": {"cell": {"a": 12.171, "b": 10.191, "c": 7.573, "beta": 104.77}, "sites": [["Cd", "8f", 0.1336, 0.099, 0.4303], ["C", "8f", 0.0996, 0.1894, 0.9935], ["C", "8f", 0.1089, 0.3285, 0.9888], ["C", "8f", 0.1407, 0.3851, 0.8476], ["C", "8f", 0.1587, 0.3044, 0.7036], ["O", "8f", 0.0673, 0.1276, 0.1222], ["O", "8f", 0.179, 0.3512, 0.5568], ["N", "8f", 0.1227, 0.1176, 0.8606], ["N", "8f", 0.1504, 0.1737, 0.717], ["H", "8f", 0.0903, 0.3859, 0.0981], ["H", "8f", 0.1495, 0.4905, 0.8404]], "relaxed_in": "r²SCAN+rVV10", "starting_structure": "a measured one from the Crystallography Open Database"}, "ground_state": {"method": "r²SCAN+rVV10", "program": "dft", "energy_above_hull_meV_per_atom": 250, "magnetic_order": "none"}, "notes_on_the_results": {"notes": ["Without the coupling, neither edge is a threefold level that lies clear of the other bands, so no split-off energy is given."]}, "run_times": {"this_property": ["r²SCAN single point (44 atoms, 24 k-points): 17 s on 4 vCPUs (AMD EPYC).", "r²SCAN single point (44 atoms, 105 k-points): 17 s on 16 vCPUs (AMD EPYC).", "r²SCAN single point with band energies, 3 runs (44 atoms, 24 k-points): from 10 s (bands at 15 k-points) to 20 s (bands at 69 k-points) on 16 vCPUs (AMD EPYC), summing to 43 s.", "r²SCAN+SOC single point with band energies (44 atoms, 24 k-points, with a search for the band edges over many further k-points): 26 s on 16 vCPUs (AMD EPYC).", "Together these used 24 vCPU-minutes."]}}